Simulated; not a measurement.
{"formula": "BaV2O5(SeO3)", "space_group": "Pnma", "property": "an insulator's quasiparticle gap, with spin–orbit coupling", "method": {"name": "G₀W₀ with spin–orbit coupling, starting from the crystal as relaxed in r²SCAN", "program": "dft", "run_in": "G₀W₀ with spin–orbit coupling", "as_run": ["G₀W₀ from r²SCAN, by the DFT code, on the structure that r²SCAN relaxed in the DFT code, with the screening's full dependence on frequency and without phonons. Each band edge is then moved as spin–orbit coupling moves it in r²SCAN."], "by_quantity": ["band gap, least direct gap: G₀W₀ from r²SCAN, plus r²SCAN's shift by spin–orbit coupling"], "in_general": "One step of many-body perturbation theory corrects the band edges, usually r²SCAN's. With elements beyond Ni, each then moves as spin–orbit coupling moves it in r²SCAN. Excitons and phonons are left out. On 23 heavy-atom crystals it missed measured gaps by 0.2 eV on average and 0.9 at worst, mostly too wide. Beyond those, CsF's was 0.8 too narrow. Those tests extrapolated the basis, where this calculation takes the DFT code's correction for it, and their errors needn't hold where compact d or f levels form a band edge. The DFT code calculates the quasiparticle levels, and r²SCAN's with and without the coupling. Our own scripts extrapolate the first in k-points, apply the DFT code's correction for the incomplete basis, interpolate them onto the crystal's denser bands, and add the coupling's effect.", "caveats": ["No parameter was fitted to measurement, but r²SCAN is G₀W₀'s usual start here because it came nearest to measured gaps in tests, which may have included this crystal."]}, "notes": ["G₀W₀ from r²SCAN, by the DFT code, on the structure that r²SCAN relaxed in the DFT code, with the screening's full dependence on frequency and without phonons. Each band edge is then moved as spin–orbit coupling moves it in r²SCAN."], "caution": "Some of these results are doubtful; see the notes after them.", "structure": {"cell": {"a": 14.051, "b": 5.366, "c": 9.02}, "sites": [["Ba", "4c", 0.0784, 0.25, 0.199], ["V", "4c", 0.2868, 0.25, 0.4404], ["V", "4c", 0.3391, 0.25, 0.0313], ["Se", "4c", 0.1021, 0.25, 0.7798], ["O", "4c", 0.2754, 0.25, 0.1878], ["O", "4c", 0.3043, 0.25, 0.614], ["O", "4c", 0.451, 0.25, 0.079], ["O", "4c", 0.4851, 0.25, 0.7373], ["O", "8d", 0.112, 0.0041, 0.9061], ["O", "8d", 0.1932, 0.0133, 0.4226]], "relaxed_in": "r²SCAN", "starting_structure": "a measured one from the Crystallography Open Database"}, "values": {"band_gap_by_G₀W₀_plus_r²SCAN's_shift_by_spin–orbit_coupling_in_eV": 3.45, "least_direct_gap_by_G₀W₀_plus_r²SCAN's_shift_by_spin–orbit_coupling_in_eV": 3.45, "excess_of_the_least_direct_gap_over_the_band_gap_by_G₀W₀_plus_r²SCAN's_shift_by_spin–orbit_coupling_in_eV": 0}, "notes_on_the_results": {"notes": ["Band gap in G₀W₀, with spin–orbit coupling: 3.45 eV, direct, at Γ. Other k-points, in another valley or along a flat band, lie so near an edge in energy that whether the gap is direct is too close to tell.", "Without the coupling the band gap is 3.45 eV, direct, at Γ. In r²SCAN the valence-band top lies elsewhere, at the zone-boundary point k = (0, 0.5, 0.5). G₀W₀ puts the band there 0.12 eV below its own top. Here k is in the reciprocal axes of the conventional cell. The steps and the error that follow are of that gap.", "In r²SCAN, G₀W₀'s two edge states lie 2.26 eV apart. With bare exact exchange in place of r²SCAN's exchange and correlation they would lie 14.5 eV apart, so screening takes back 11.0 eV. The quasiparticles' weights Z are 0.72 at the top and 0.72 at the bottom.", "Convergence: 16 k-points, with the screening and the empty bands cut off at 100 eV, give an unconverged 3.71 eV between the final edge states. Extrapolating the mesh, from 6 and 16 points, changes that by 0.00 eV. The DFT code's own correction for the incomplete basis, taken from two further runs on that finer mesh, one without it and one with it and with the program's own choice of bands and screening cutoff, changes those states' separation by −0.26 eV. The numerical error is about ±0.25 eV, mostly from the basis. That error's share from the basis isn't measured for this crystal, but is taken as 40% of the correction, and at least 0.25 eV.", "The compact d levels of V converge very slowly with the basis in GW, so where they form a band edge, the gap rests on the DFT code's correction for that basis, and may be off by a few tenths of an eV. But its accuracy isn't established for V, where the error may be larger."], "on_the_method": {"caveats": ["The compact d levels of V converge very slowly with the basis in GW, so where they form a band edge, the gap rests on the DFT code's correction for that basis, and may be off by a few tenths of an eV. But its accuracy isn't established for V, where the error may be larger.", "The numerical error is about ±0.25 eV, mostly from the basis. That error's share from the basis isn't measured for this crystal, but is taken as 40% of the correction, and at least 0.25 eV."], "uncertainty_of_the_calculation": {"band gap": "0.25 eV"}}}, "run_times": {"this_calculation": ["G₀W₀@r²SCAN quasiparticle energies with their ground state (48 atoms, 6 k-points, 1,744 bands, 100 eV screening cutoff): 2.8 min on 16 vCPUs (Intel Xeon).", "G₀W₀@r²SCAN quasiparticle energies with their ground state (48 atoms, 16 k-points, 1,744 bands, 100 eV screening cutoff): 2.0 min on 60 vCPUs (AMD EPYC).", "G₀W₀@r²SCAN quasiparticle energies without the basis correction, with their ground state (48 atoms, 16 k-points, 1,744 bands, 100 eV screening cutoff): 8.1 min on 16 vCPUs (Intel Xeon).", "G₀W₀@r²SCAN quasiparticle energies with the basis correction, with their ground state (48 atoms, 16 k-points, 1,130 bands, 100 eV screening cutoff): 8.8 min on 16 vCPUs (Intel Xeon).", "r²SCAN single point with band energies (48 atoms, 16 k-points, bands at 3 k-points): 19 s on 16 vCPUs (Intel Xeon).", "r²SCAN+SOC single point with band energies (48 atoms, 16 k-points, with a search for the band edges over many further k-points): 71 s on 16 vCPUs (Intel Xeon).", "Together these used 7.7 vCPU-hours."]}}